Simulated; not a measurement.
{"formula": "YPdGa", "space_group": "Pnma", "property": "pair of antisites", "of": {"defect": "Ga and Pd on each other's sites", "charge": 0}, "method": {"name": "r²SCAN supercell, relaxed in a fixed cell", "program": "dft", "known_error": "It wasn't checked against measurement; in our tests larger cells changed it by up to 0.52 eV, and may change it by more where the two atoms aren't neighbours or leave their sites."}, "notes": ["Two nearby atoms of unlike elements, from among Ga, Pd and Y, were exchanged in a supercell of 48 atoms that repeats every 10.3 Å, and all atoms were relaxed in the fixed cell."], "caution": "The crystal's structure or ground state is in some doubt; see the notes after the results.", "structure": {"cell": {"a": 6.986, "b": 4.46, "c": 7.548}, "sites": [["Y", "4c", 0.015, 0.25, 0.2018], ["Pd", "4c", 0.2891, 0.25, 0.9085], ["Ga", "4c", 0.1826, 0.25, 0.5796]], "relaxed_in": "r²SCAN", "starting_structure": "a calculated one from the Materials Project"}, "values": {"energy_to_exchange_two_nearby_atoms_eV": 0.57}, "ground_state": {"method": "r²SCAN", "program": "dft", "energy_above_hull_meV_per_atom": 0, "magnetic_order": "none"}, "notes_on_the_results": {"notes": ["The cheapest pair that stays exchanged is Ga–Pd (2.58 Å), whose exchange takes 0.57 eV.", "The mean distance to the atoms that were nearest to each site goes from 2.63 to 2.76 Å with Pd on Ga's site (3 Pd and 1 Ga, which end at 2.53 to 2.98 Å) and from 2.63 to 2.60 Å with Ga on Pd's site (1 Pd and 3 Ga, which end at 2.53 to 2.70 Å).", "A learned potential (PET-OMat) gave DFT its first guesses, and found no other low minimum by pushing the atoms around this pair, leaving aside any in which it goes back. Also relaxed: Ga–Pd (2.75 Å), 0.47 eV higher. That comparison is only on the relaxation's coarser k-points. Pd–Y (3.05 Å) and Pd–Y (3.19 Å) don't count, since on relaxing one of the two atoms goes back to its own site. Further pairs were relaxed only with that potential, which puts Ga–Y (3.10 Å), Pd–Y (2.93 Å), Ga–Y (3.08 Å) and 3 more higher, though it can misrank them.", "The remaining notes are on the crystal's structure and ground state.", "Learned potentials relaxed some other structures of this formula and put them higher, and DFT didn't calculate them, so one may still be lower."]}, "run_times": {"this_property": ["The learned potential PET-OMat, relaxations of a supercell with an antisite pair (48 atoms, 10 defect positions): 31 s on 16 vCPUs (Intel Xeon).", "r²SCAN relaxation in a fixed cell, 5 runs (48 atoms, 16 k-points): from 32 s (4 steps) to 2.9 min (12 steps) on 16 vCPUs, summing to 7.7 min.", "r²SCAN single point, 10 runs: from 22 s (12 atoms, 768 k-points) to 4.9 min (48 atoms, 192 k-points) on 16 vCPUs (AMD EPYC), summing to 17 min.", "r²SCAN single point (12 atoms, 64 k-points): 11 s on 4 vCPUs (AMD EPYC).", "Together these used 6.6 vCPU-hours.", "Its runs, timed or not, include those on the perfect crystal."]}}